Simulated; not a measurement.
{"formula": "K2ZrI6", "space_group": "R-3", "property": "spin–orbit splittings at the band edges", "method": {"name": "r²SCAN with spin–orbit coupling", "program": "dft", "known_error": "In our tests on 11 semiconductors with no atom heavier than tellurium, r²SCAN's split-off energies were typically 5% under the measured ones (in Carrier and Wei, arXiv:cond-mat/0403409), while its gaps are usually too narrow, and its spin splittings have had only one test against measurement (Sakano et al., arXiv:1205.3005)."}, "notes": ["The bands, and so the gap, were made self-consistent with spin–orbit coupling, with no atom moved.", "The crystal has an inversion, which with time reversal keeps every level twofold, so no band's spins are split.", "Coordinates of k are in the reciprocal axes of the conventional cell.", "The remaining notes are on the crystal's structure and ground state.", "The gap of a halide in r²SCAN+rVV10 is typically 25 to 35% too narrow, by our tests.", "With spin–orbit coupling a gap in r²SCAN+rVV10 is usually too narrow, so it needn't be nearer the real one than the gap without."], "caution": "The crystal's structure or ground state is in some doubt; see the notes after the results.", "values": {"r²SCAN_gap_without_the_coupling_eV": 2.12, "r²SCAN_gap_with_the_coupling_eV": 1.87, "valence_top_at": "Γ", "conduction_bottom_at": "zone-boundary point k = (0, 0.5, 1)", "valence_spin_splitting_meV": 0, "valence_spin_splitting_coefficient_α_eV_Å": 0, "conduction_spin_splitting_meV": 0, "conduction_spin_splitting_coefficient_α_eV_Å": 0}, "structure": {"cell": {"a": 8.135, "c": 19.337}, "sites": [["K", "6c", 0, 0, 0.2691], ["Zr", "3a", 0, 0, 0], ["I", "18f", 0.0892, 0.3231, 0.0849]], "relaxed_in": "r²SCAN+rVV10", "starting_structure": "a calculated one, made by putting other elements into a structure from the Materials Project or the Crystallography Open Database and relaxing it with the learned potential PET-OMat"}, "ground_state": {"method": "r²SCAN+rVV10", "program": "dft", "energy_above_hull_meV_per_atom": 19, "magnetic_order": "none"}, "notes_on_the_results": {"notes": ["Without the coupling, neither edge is a threefold level that lies clear of the other bands, so no split-off energy is given.", "The remaining notes are on the crystal's structure and ground state.", "The crystal's relaxation moved far from the starting structure.", "The crystal's strongest bonds, judged by their lengths, formed layers before its relaxation, and now form a three-dimensional network.", "The crystal lies 19 meV per atom above another structure of this formula, one from Alexandria in space group P2_1/c."]}, "run_times": {"this_property": ["r²SCAN single point, 2 runs (9 atoms): 8 s (3×3×3 k-mesh) and 11 s (5×5×5 k-mesh) on 4 vCPUs.", "r²SCAN single point with band energies, 3 runs (9 atoms, 3×3×3 k-mesh): from 9 s (bands at 15 k-points) to 34 s (bands at 47 k-points) on 4 vCPUs, summing to 53 s.", "r²SCAN+SOC single point with band energies (9 atoms, 3×3×3 k-mesh, with a search for the band edges over many further k-points): 7 s on 16 vCPUs (AMD EPYC).", "Together these used 6.7 vCPU-minutes."]}}